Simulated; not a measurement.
{"title": "On chlorinated monoclinic HfO₂(-111), with 9.2 Cl per nm², one Hf atom takes 4 CF₃COO in exchange for the surface's halide", "sort": "ligand exchange", "process": "A model of a step in thermal atomic layer etching. Materials and reagents are varied systematically, so this pair needn't be a known or workable etch.", "surface": "chlorinated monoclinic HfO₂(-111), with 9.2 Cl per nm². The reacting atom is one of the top Hf atoms, chosen for its bonds to Cl. As prepared it has 4 O and 3 Cl as neighbours, of which no Cl is terminal. But the starting surface here is a rebuilt form that a search found, 0.76 eV below the prepared one in r²SCAN+rVV10, in which the Hf atom has already come out onto the surface, 3.2 Å from its site, and has 5 Cl and 1 O as neighbours. Some O and Cl have also changed sites.", "notation": "Each energy is that of its equation's right side less the left, so it's negative where energy is released. What isn't in square brackets is a gas.", "series": [{"series": "On chlorinated monoclinic HfO₂(-111), with 9.2 Cl per nm², one Hf atom takes 4 of an anionic ligand in exchange for the surface's halide", "what_changes": "the ligand", "here": "CF₃COO"}, {"series": "On chlorinated monoclinic HfO₂(-111), with 9.2 Cl per nm², one Hf atom takes one CF₃COO after another", "what_changes": "their number", "here": 4}, {"series": "On chlorides, heavier halides and chlorinated surfaces, a metal atom takes as many CF₃COO as its valence", "what_changes": "the surface", "here": "chlorinated monoclinic HfO₂(-111), with 9.2 Cl per nm²"}], "method": {"slab": "The slab was cut from the bulk crystal, with 3 trilayers, of which the lowest is held. Some of the top layer's O were each exchanged for two Cl, at places that were sought with the learned potential PET-MAD and ranked in r²SCAN+rVV10. Its back has the same ending, which is held too. For this record DFT relaxed all but the 42 held atoms of the slab's 120 (Hf₃₆O₆₀Cl₂₄), in a periodic cell of 11.87 by 12.09 Å at 114° (1.31 nm²) that is 30 Å high.", "dft": "Plane-wave PAW DFT in our DFT code, with a cutoff of 570 eV (around which the plane waves fade out), the Γ point alone, Gaussian smearing of 0.02 eV and a dipole correction. Each gas is one molecule in a box, at the same cutoff. Structures were converged on r²SCAN+rVV10's own forces, to 0.03 eV/Å unless a doubt says otherwise, by our optimiser, in which a learned potential only chooses the next point. Each energy is then a single point with a search for lower electronic states, magnetic ones included. The values in HSE06-D3(BJ), rev-vdW-DF2, RPBE and ωB97M-V are such single points on r²SCAN+rVV10's structures, and not those methods' own minima or saddles. RPBE has no dispersion term, so can put a state that dispersion binds, as it does a large adsorbed molecule, far too high.", "search": "Each changed surface was searched with the potential PET-MAD-S 1.6, learned from r²SCAN without spin, with D3(BJ) added, in 288 to 528 relaxations from random starts, short hot dynamics, ligands placed anew and hops of anions. Only forms in which every ligand is whole and bonded to the reacting atom, and no other metal atom has moved by over 1.6 Å, were counted. Those counts include a deeper search, from new starts and with more moves of anions, for the starting surface, the surface with 3 CF₃COO on its Hf atom and 3 Cl fewer, the surface with 4 CF₃COO on its Hf atom and 4 Cl fewer and the surface without its Hf atom and 4 Cl. The prepared surface stays the start unless DFT puts another form over 0.1 eV lower. The vacancy was also searched without the limit on moves, which gained 0.1 eV at most. More starts were then made from these states' forms and their relatives' (with other ligands, or more or fewer, on this slab or a like one), and most were first relaxed and ranked with a second learned potential. Such a start led DFT to the given form of [the starting surface], [the surface with 3 CF₃COO on its Hf atom and 3 Cl fewer] and [the surface with 4 CF₃COO on its Hf atom and 4 Cl fewer]. This record's counts and times leave out that ranking, and the starts that weren't kept. Molecules' shapes and spins were searched with the learned potential OrbMol-v2. DFT relaxed the lowest one or few of each, and its own lowest is given. A lower form may exist."}, "known_errors": ["This sort missed our check against the temperatures at which chlorosilanes and TiCl₄ begin to etch fluoride powders, which tests only an order. Over 17 cases, the energy of an atom's whole removal from one flat face in r²SCAN+rVV10 put 28 of 38 like pairs (74%) in the measured order, where the mark was 75% and chance gives 50%. Those cases rest on seven slabs, and no other ligand or sort of surface was tested.", "A search with twice the effort and another seed led DFT to a form of one of the changed surfaces over 0.1 eV lower in 11 of 46 repeated cases (by up to 1.33 eV). Those repeats were made without any deeper search. On halides, slabs with 1.5 to 2.1 times the atoms changed 12 cases' energies by 0.076 eV on average (2.1% of their mean size), and by at most 0.22. VASP, on the same structures and where it found the same total moments, changed 26 cases' energies by 0.035 eV on average (1.3% of their mean size), and by at most 0.18. A finer k-mesh changed 24 cases' energies by 0.007 eV on average (0.2% of their mean size), and by at most 0.08.", "With two or more ligands on the atom, one search alone can miss a far lower form. ", "Molecules and crystals passed our check of the changes between like cases, against measured or tabulated enthalpies, which include the vibrations that these energies lack. r²SCAN+rVV10's mean errors, with their shares of the enthalpies' mean size, were 0.17 eV (5%) for 19 sublimations of halides, 0.10 eV (9%) for 13 gaseous dimers and adducts, 0.31 eV (33%) for 9 gas reactions that each exchange two to four F for Cl (half of it from InF₃ alone) and 0.33 eV (35%) for 4 reactions that form gaseous acetylacetonates. In the first two groups its values mostly lie above the enthalpies. On r²SCAN+rVV10's structures the four shares were 4, 8, 50 and 52% in HSE06-D3(BJ); 11, 10, 39 and 46% in rev-vdW-DF2; 43, 42, 41 and 53% in RPBE; 4, 5, 35 and 24% in ωB97M-V.", "Energies are electronic ones, extrapolated to no smearing, with no zero-point, thermal or entropy terms and no spin–orbit coupling. They hold for this slab and coverage, and the slab's size wasn't varied for this case.", "These are differences between minima. No barrier was calculated, nor any decomposition of the ligands, and each gas is the one written molecule, though some would condense or form larger ones."], "doubts": ["Its Cl are crowded, as close as about 3 Å, so taking one off also releases strain.", "Some of these results are doubtful; see the notes after them."], "values": [{"quantity": "energy to take up the last ligand from its acid", "definition": "[the surface with 3 CF₃COO on its Hf atom and 3 Cl fewer] + CF₃COOH → [the surface with 4 CF₃COO on its Hf atom and 4 Cl fewer] + HCl", "eV": {"r²SCAN+rVV10": -0.3, "HSE06-D3(BJ)": 0.14, "rev-vdW-DF2": -0.04, "RPBE": 1.0, "ωB97M-V": -0.37}, "agreement": "The 4 methods with dispersion disagree on the sign, and span 0.51 eV, or 170% of r²SCAN+rVV10's value. RPBE, without dispersion, has the opposite sign to r²SCAN+rVV10."}, {"quantity": "energy for the atom to leave with its ligands", "definition": "[the surface with 4 CF₃COO on its Hf atom and 4 Cl fewer] → [the surface without its Hf atom and 4 Cl] + Hf(CF₃COO)₄", "eV": {"r²SCAN+rVV10": 3.72, "HSE06-D3(BJ)": 3.36, "rev-vdW-DF2": 2.87, "RPBE": -1.0, "ωB97M-V": 4.01}, "agreement": "The 4 methods with dispersion agree on the sign, and span 1.14 eV, or 31% of r²SCAN+rVV10's value. RPBE, without dispersion, has the opposite sign to r²SCAN+rVV10."}, {"quantity": "energy for the atom to leave as its plain halide", "definition": "[the starting surface] → [the surface without its Hf atom and 4 Cl] + HfCl₄", "eV": {"r²SCAN+rVV10": 2.27, "HSE06-D3(BJ)": 2.53, "rev-vdW-DF2": 1.85, "RPBE": 0.02, "ωB97M-V": 2.51}, "agreement": "The 4 methods with dispersion agree on the sign, and span 0.68 eV, or 30% of r²SCAN+rVV10's value."}, {"quantity": "energy of the whole removal from this site", "definition": "[the starting surface] + 4 CF₃COOH → [the surface without its Hf atom and 4 Cl] + Hf(CF₃COO)₄ + 4 HCl", "eV": {"r²SCAN+rVV10": 2.13, "HSE06-D3(BJ)": 2.78, "rev-vdW-DF2": 1.93, "ωB97M-V": 2.29}}], "notes": ["With 3 CF₃COO, 1 of the surface's own O has changed site. That state's energy includes this, on which the methods can differ much.", "With 3 CF₃COO, the Hf atom has moved 4.2 Å from its place in the rebuilt surface.", "With 4 CF₃COO, 1 of the surface's own O has changed site. That state's energy includes this, on which the methods can differ much.", "With 4 CF₃COO, the Hf atom has moved 4.2 Å from its place in the rebuilt surface.", "Around the vacancy, 1 of the surface's own O has changed site. That state's energy includes this, on which the methods can differ much."], "states": {"about": "All of these are r²SCAN+rVV10's, unless a key names another method. An atom's number is its place in the cell, and a bonded neighbour is any atom within about 1.3 times the sum of the covalent radii. A slab's gap and edges are those of the whole thin slab at its k-points, surface states and underside included, so they aren't the material's own. Where a molecule has no bound empty level, its LUMO is a state of its box. The dipole is the whole cell's, and is positive where its positive end is on top. Numbers differ from state to state. Positions are those of the reacting atom, its ligands and their bonded neighbours, or of the atoms around a vacancy, with the vacuum along +z.", "each": [{"state": "the starting surface", "formula": "Hf₃₆O₆₀Cl₂₄", "other_starts_relaxed_by_dft_lie_higher_by_eV": [0.72, 0.72, 0.75, 0.76], "bonded_neighbours_Å": {"Hf107": "O104 2.06, Cl109 2.29, Cl110 2.34, Cl120 2.50, Cl114 2.52, Cl116 2.86"}, "bonds_that_tie_it_to_the_surface_Å": {"Hf107": [2.06, 2.5, 2.52, 2.86]}, "bader_charges_e": {"Hf107": 2.5}, "gap_eV": {"r²SCAN+rVV10": 3.55, "HSE06-D3(BJ)": 4.51}, "band_edges_from_the_vacuum_eV": {"r²SCAN+rVV10": {"highest_filled": -7.9, "lowest_empty": -4.36}, "HSE06-D3(BJ)": {"highest_filled": -8.5, "lowest_empty": -4.0}}, "dipole_e_Å": -0.1, "positions_Å": "O104 6.71 9.08 15.71; Hf107 6.29 8.54 17.65; Cl109 7.94 8.76 19.23; Cl110 4.61 7.65 19.00; Cl114 7.03 6.25 16.92; Cl116 3.93 8.69 16.04; Cl120 5.54 10.93 17.63"}, {"state": "the surface with 3 CF₃COO on its Hf atom and 3 Cl fewer", "formula": "Hf₃₆C₆O₆₆Cl₂₁F₉", "other_starts_relaxed_by_dft_lie_higher_by_eV": [0.18, 0.18, 0.35, 2.16, 2.17, 2.19, 2.42], "bonded_neighbours_Å": {"Hf107": "O97 2.03, O124 2.13, O132 2.16, O138 2.27, O131 2.31, Cl114 2.38, Cl116 2.59, C133 2.55"}, "bonds_that_tie_it_to_the_surface_Å": {"Hf107": [2.03, 2.59]}, "ligands'_bonds_to_metal_atoms_Å": ["CF₃COO: O118–Hf89 2.09, O124–Hf107 2.13", "CF₃COO: O125–Hf102 2.20, O131–Hf95 2.41, O131–Hf107 2.31", "CF₃COO: O132–Hf107 2.16, C133–Hf107 2.55, O138–Hf107 2.27"], "rise_from_its_starting_place_Å": 0.19, "bader_charges_e": {"Hf107": 2.67, "O118": -1.3, "O124": -1.26, "O125": -1.24, "O131": -1.29, "O132": -1.23, "O138": -1.21, "sum over the ligands": -2.23}, "gap_eV": {"r²SCAN+rVV10": 3.63, "HSE06-D3(BJ)": 4.61}, "dipole_e_Å": 0.12}, {"state": "the surface with 4 CF₃COO on its Hf atom and 4 Cl fewer", "formula": "Hf₃₆C₈O₆₈Cl₂₀F₁₂", "other_starts_relaxed_by_dft_lie_higher_by_eV": [0.29, 0.29, 0.44, 3.29, 3.29, 3.75, 3.75], "bonded_neighbours_Å": {"Hf107": "O97 2.09, O123 2.11, O138 2.15, O144 2.31, O137 2.32, O124 2.38, Cl114 2.41, Cl116 2.66, C139 2.56"}, "bonds_that_tie_it_to_the_surface_Å": {"Hf107": [2.09, 2.66]}, "ligands'_bonds_to_metal_atoms_Å": ["CF₃COO: O117–Hf89 2.12, O123–Hf107 2.11", "CF₃COO: O124–Hf107 2.38, O130–Hf88 2.22, O130–Hf101 2.20", "CF₃COO: O131–Hf102 2.19, O137–Hf95 2.42, O137–Hf107 2.32", "CF₃COO: O138–Hf107 2.15, C139–Hf107 2.56, O144–Hf107 2.31"], "rise_from_its_starting_place_Å": 0.25, "bader_charges_e": {"Hf107": 2.7, "O117": -1.29, "O123": -1.25, "O124": -1.25, "O130": -1.31, "O131": -1.24, "O137": -1.29, "O138": -1.22, "O144": -1.2, "sum over the ligands": -3.03}, "gap_eV": {"r²SCAN+rVV10": 3.21, "HSE06-D3(BJ)": 4.25}, "band_edges_from_the_vacuum_eV": {"r²SCAN+rVV10": {"highest_filled": -7.82, "lowest_empty": -4.6}, "HSE06-D3(BJ)": {"highest_filled": -8.44, "lowest_empty": -4.19}}, "dipole_e_Å": 0.03, "positions_Å": "Hf88 2.13 9.04 14.34; Hf89 7.82 5.36 14.57; Hf95 1.99 5.70 14.70; O97 3.63 5.02 15.83; Hf101 5.22 10.71 14.79; Hf102 -1.07 6.91 14.90; Hf107 3.65 5.31 17.90; Cl114 2.82 6.76 19.64; Cl116 5.25 3.25 17.37; O117 6.99 5.85 16.46; C118 6.71 6.16 17.63; C119 7.85 6.67 18.55; F120 8.29 5.64 19.28; F121 8.87 7.15 17.82; F122 7.43 7.63 19.37; O123 5.59 6.09 18.18; O124 3.62 7.47 16.92; C125 3.89 8.65 16.87; C126 4.26 9.52 18.12; F127 4.77 10.71 17.68; F128 5.16 8.94 18.89; F129 3.17 9.79 18.81; O130 3.80 9.34 15.77; O131 -0.43 6.82 16.99; C132 0.41 6.11 17.56; C133 -0.18 5.51 18.88; F134 -1.17 4.68 18.45; F135 -0.73 6.48 19.60; F136 0.61 4.80 19.65; O137 1.53 5.76 17.08; O138 2.54 3.55 18.46; C139 3.21 3.37 19.53; C140 2.87 2.14 20.38; F141 3.36 2.25 21.60; F142 1.55 1.97 20.45; F143 3.40 1.06 19.79; O144 4.14 4.14 19.83"}, {"state": "CF₃COOH", "formula": "C₂HO₂F₃", "bonded_neighbours_Å": {"H1": "O2 0.97"}, "bader_charges_e": {"H1": 0.61, "O8": -1.18}}, {"state": "HCl", "formula": "HCl", "bonded_neighbours_Å": {"H1": "Cl2 1.28"}, "bader_charges_e": {"H1": 0.29, "Cl2": -0.29}}, {"state": "the surface without its Hf atom and 4 Cl", "formula": "Hf₃₅O₆₀Cl₂₀", "other_starts_relaxed_by_dft_lie_higher_by_eV": [0.0, 0.34, 0.34, 0.5], "bonded_neighbours_Å": {"Cl115": "Hf94 2.48, Hf101 2.60", "O104": "Hf88 1.93, Hf101 1.98", "Hf101": "O104 1.98, O98 1.98, O77 2.00, O93 2.15, O87 2.29, Cl115 2.60", "Hf94": "O99 2.06, O85 2.11, O82 2.12, O93 2.16, O73 2.22, Cl115 2.48, Cl111 2.68", "Cl108": "Hf59 2.53, Hf89 2.55", "Cl109": "Hf95 2.54, Hf100 2.62", "Hf89": "O105 2.04, O80 2.05, O85 2.20, O83 2.25, O71 2.34, Cl114 2.38, Cl108 2.55", "Hf88": "O104 1.93, O84 2.08, O92 2.14, O79 2.20, O72 2.24, O87 2.26, Cl113 2.69"}, "gap_eV": {"r²SCAN+rVV10": 3.48, "HSE06-D3(BJ)": 4.45}, "dipole_e_Å": 0.34, "positions_Å": "Hf88 2.24 9.04 14.48; Hf89 7.80 5.41 14.71; Hf94 8.46 9.37 14.71; Hf101 5.12 10.62 14.81; O104 3.85 9.27 15.52; Cl108 5.81 6.82 13.96; Cl109 3.71 5.14 16.27; Cl115 6.57 9.03 16.29"}, {"state": "Hf(CF₃COO)₄", "formula": "HfC₈O₈F₁₂", "bonded_neighbours_Å": {"Hf1": "8 O at 2.18 to 2.21, C24 2.53, C17 2.53, C10 2.53, C3 2.53"}, "bader_charges_e": {"Hf1": 2.75, "O2": -1.2, "O8": -1.22, "O9": -1.22, "O15": -1.2, "O16": -1.22, "O22": -1.2, "O23": -1.22, "O29": -1.2}, "homo_lumo_gap_eV": {"r²SCAN+rVV10": 5.1, "HSE06-D3(BJ)": 6.5}, "positions_Å": "Hf1 10.67 9.84 10.31; O2 12.04 8.29 9.53; C3 11.23 8.06 8.60; C4 11.53 7.00 7.53; F5 10.55 6.09 7.52; F6 11.57 7.58 6.32; F7 12.69 6.39 7.76; O8 10.14 8.71 8.52; O9 10.00 8.21 11.60; C10 8.80 8.59 11.47; C11 7.69 7.80 12.19; F12 7.66 6.55 11.70; F13 7.96 7.74 13.50; F14 6.51 8.36 12.01; O15 8.53 9.60 10.77; O16 10.59 11.26 11.97; C17 11.72 10.85 12.38; C18 12.32 11.50 13.64; F19 11.48 11.34 14.67; F20 12.49 12.81 13.43; F21 13.50 10.96 13.95; O22 12.33 9.94 11.77; O23 11.96 11.17 9.15; C24 10.95 11.84 8.79; C25 11.16 13.05 7.86; F26 11.72 12.63 6.72; F27 11.98 13.92 8.45; F28 10.01 13.65 7.58; O29 9.80 11.52 9.18"}, {"state": "HfCl₄", "formula": "HfCl₄", "bonded_neighbours_Å": {"Hf1": "Cl5 2.30, Cl4 2.30, Cl2 2.30, Cl3 2.30"}, "bader_charges_e": {"Hf1": 2.39, "Cl5": -0.6}}]}, "notes_on_the_results": {"doubts": ["In the surface with 3 CF₃COO on its Hf atom and 3 Cl fewer the ligands come within 2.8 Å of their periodic images, so its energy is that of a crowded layer.", "In the surface with 4 CF₃COO on its Hf atom and 4 Cl fewer the ligands come within 2.7 Å of their periodic images, so its energy is that of a crowded layer."]}, "run_times": ["r²SCAN+rVV10 relaxation in our DFT code, with the learned potential PET-MAD choosing the steps, 33 runs (115 to 144 atoms): 49 to 667 s each on 16 vCPUs (AMD EPYC, AMD EPYC 9755, Intel Xeon).", "r²SCAN+rVV10 single point in our DFT code, with a search for lower electronic states, 33 runs (115 to 144 atoms): 109 to 608 s each on 16 vCPUs (AMD EPYC, AMD EPYC 9755, Intel Xeon, Intel Xeon 6975P-C).", "search for low forms with the learned potential PET-MAD and D3(BJ), 10 runs (115 to 144 atoms): 1,416 to 4,367 s each on 16 vCPUs (AMD EPYC, Intel Xeon).", "search for low forms with the learned potential PET-MAD and D3(BJ), 3 runs (115 to 120 atoms): 1,703 to 2,134 s each on 32 vCPUs (AMD EPYC, Intel Xeon).", "rev-vdW-DF2 single point in our DFT code, with a search for lower electronic states, 5 runs (115 to 144 atoms): 59 to 208 s each on 16 vCPUs (AMD EPYC, AMD EPYC 9755).", "RPBE single point in our DFT code, with a search for lower electronic states, 5 runs (115 to 144 atoms): 42 to 156 s each on 16 vCPUs (AMD EPYC, AMD EPYC 9755).", "HSE06-D3(BJ) single point in our DFT code, with a search for lower electronic states, 3 runs (120 to 144 atoms): 22 to 33 s each on one H100.", "ωB97M-V single point in our DFT code, with a search for lower electronic states, 3 runs (120 to 144 atoms): 77 to 101 s each on one H100.", "search for a molecule's low forms with the learned potential OrbMol-v2, 4 runs (2 to 29 atoms): 9 to 322 s each on 8 vCPUs (AMD EPYC, Intel Xeon).", "r²SCAN+rVV10 relaxation of a molecule in our DFT code, with the learned potential OrbMol-v2 choosing the steps, 4 runs (2 to 29 atoms): 13 to 64 s each on 16 vCPUs (AMD EPYC).", "r²SCAN+rVV10 single point of a molecule in our DFT code, with a search for lower electronic states, 3 runs (2 to 8 atoms): 37 to 41 s each on 8 vCPUs (AMD EPYC).", "rev-vdW-DF2 single point of a molecule in our DFT code, with a search for lower electronic states, 3 runs (2 to 8 atoms): 21 to 27 s each on 8 vCPUs (AMD EPYC).", "RPBE single point of a molecule in our DFT code, with a search for lower electronic states, 3 runs (2 to 8 atoms): 9 to 14 s each on 8 vCPUs (AMD EPYC).", "HSE06-D3(BJ) single point of a molecule in our DFT code, with a search for lower electronic states (8 atoms): 15 s on one H200.", "ωB97M-V single point of a molecule in our DFT code, with a search for lower electronic states, 2 runs (5 to 8 atoms): 16 to 19 s each on one H200.", "HSE06-D3(BJ) single point of a molecule in our DFT code, with a search for lower electronic states (2 atoms): 17 s on 8 vCPUs (AMD EPYC).", "ωB97M-V single point of a molecule in our DFT code, with a search for lower electronic states (2 atoms): 60 s on 8 vCPUs (AMD EPYC).", "HSE06-D3(BJ) single point in our DFT code, with a search for lower electronic states (115 atoms): 23 s on one H200.", "ωB97M-V single point in our DFT code, with a search for lower electronic states (115 atoms): 60 s on one H200.", "r²SCAN+rVV10 single point of a molecule in our DFT code, with a search for lower electronic states (29 atoms): 78 s on 16 vCPUs (AMD EPYC).", "rev-vdW-DF2 single point of a molecule in our DFT code, with a search for lower electronic states (29 atoms): 128 s on 16 vCPUs (Intel Xeon).", "RPBE single point of a molecule in our DFT code, with a search for lower electronic states (29 atoms): 56 s on 16 vCPUs (Intel Xeon).", "HSE06-D3(BJ) single point of a molecule in our DFT code, with a search for lower electronic states (29 atoms): 154 s on 16 vCPUs (AMD EPYC).", "ωB97M-V single point of a molecule in our DFT code, with a search for lower electronic states (29 atoms): 337 s on 16 vCPUs (AMD EPYC).", "HSE06-D3(BJ) single point of a molecule in our DFT code, with a search for lower electronic states (5 atoms): 12 s on one H100.", "HSE06-D3(BJ) single point in our DFT code, with a search for lower electronic states (115 atoms): 547 s on 16 vCPUs (AMD EPYC).", "ωB97M-V single point in our DFT code, with a search for lower electronic states (115 atoms): 2,744 s on 16 vCPUs (AMD EPYC)."]}